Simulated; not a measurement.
{"step": "TaF* → Ta* + F*", "covered_by": "Si*, 24 in the cell, or 15.7 a nm²", "face": "TaSi₂(10-12)", "about": "Part of a network of reactions for the thermal atomic layer deposition of TaSi2 on itself. The slab was cut from the crystal at rev-vdW-DF2's lattice (a = 4.800, c = 6.586 Å), and is 7.6 Å thick, with its lowest 52% of atoms held and Si outermost. In rev-vdW-DF2 it had the lowest surface energy of 24 endings of 6 low-index faces that aren't polar, each in its smallest cell, at chemical potentials midway between those of the film's equilibria with its two neighbouring solids. In rev-vdW-DF2's tests of this slab with Cl, CO and an adatom, a finer k-mesh than the energies' moved an energy of adsorption by up to 0.009 eV (0.6%), a wider cell (where the site was the same) by 0.01 eV (0.7%), and more held layers by 0.06 eV (3.8%), where the percentages are of those energies' mean size.", "method": "Plane-wave PAW DFT in our DFT code. rev-vdW-DF2 made the structures and vibrations, from starts that learned potentials proposed, and r²SCAN+rVV10, optB88-vdW and RPBE are single points on those structures. optB88-vdW is close kin to rev-vdW-DF2, so their agreement shows little. RPBE has no dispersion, so it binds large fragments too weakly, to the slab and to each other. A star marks what is adsorbed. Energies are electronic, with no zero-point energy unless they say so. PET-MAD ran with D3 dispersion. The slab is Ta27Si60, with its lowest 45 atoms held, in a cell of 1.53 nm² by 25 Å, with a dipole correction. Its k-mesh is 2×2 shifted for structures and 3×3 shifted for energies, which are extrapolated from a Gaussian smearing of 0.2 eV. Each energy had a search for lower electronic states. rev-vdW-DF2's also tested for a magnet, and the other methods have spin only where it found one. In a bond or a structure the slab's atoms are marked (s) and the layer's (l), and z is from the slab's highest atom under the layer alone. Atoms count as bonded within 1.22 times the sum of their covalent radii plus 0.1 Å, and hollows of different stacking aren't told apart. Wavenumbers are with the slab held still, so by the reduced mass the stretch of a bond to one of its atoms is too low, by up to about half where that atom is much the lighter. The layer is held still too, so the stretch of a heavy atom's bond to one of its light atoms can be several times too low. The layer serves as the surface. Its atoms stay near their places in the lowest arrangement found in which all touch the slab, and none of the slab's moves by over about 1.8 Å. Each energy is taken against that layer alone. Whatever the equation names is added to the whole layer. Whether such a layer would form, or last at a process's temperature, isn't tested here. Each reactant and product is at its lowest found, in a cell of its own with the whole layer.", "the_layer_alone_in_rev-vdW-DF2": {"copies_by_their_bonds": {"Si to 1 Si": 7, "Si to 1 Si and 1 Ta": 4, "Si to 2 Si and 1 Ta": 4, "Si to 3 Si and 1 Ta": 3, "no bond to the slab": 2, "Si to 1 Si and 2 Ta": 2, "Si to 3 Si and 2 Ta": 1, "Si to 2 Si and 2 Ta": 1}, "contacts_of_bonding_length_between_copies": {"Si–Si": 36}, "it_rebuilds_the_face": "It moves atoms of the slab by up to about 1.6 Å."}, "search": "The learned potential PET-MAD began 18 scans and 40 guesses with the bonds half made, and refined the lowest. DFT tried 2 of its lowest paths, and a lower one may exist. Moves between sites are taken to be faster than the step.", "known_errors": ["Against 15 barriers of small molecules on Ru, Rh, Ir and NiAl, derived from measurements (three are those of functionals that match molecular beams, one of them RPBE), the mean absolute error was 0.41 eV (46% of the mean size) in rev-vdW-DF2, 0.50 (55%) in r²SCAN+rVV10, 0.35 (39%) in optB88-vdW and 0.16 (18%) in RPBE. On average rev-vdW-DF2 put the 7 from the gas 0.56 eV (77%) too low, the 5 splittings on the surface 0.29 eV (31%) too low and the 3 recombinations 0.28 eV (22%) too high. In rev-vdW-DF2, 29 differences between them of over 0.2 eV (0.87 on average) were 58% off, and 86% had the right sign. So rev-vdW-DF2 missed our pass mark (0.2 eV and 25%, with differences under 50% off and 85% right in sign). RPBE met it. Trends between faces are barely tested. No measured case had a halogen, a precursor or a large ligand, or was on Mo or a silicide.", "In all 26 whole reactions that were checked against tabulated enthalpies (of metal halides, carbonyls and RuO₄), all four methods put the way from the gaseous precursor to the film too far uphill, by a mean 1.6 to 1.9 eV a molecule (47% to 57% of the mean size). Their spread doesn't show this error, and how it's shared among the steps is unknown.", "That check is of clean faces. Among spectators only two values were checked, water's binding among O on Ru and CO's barrier to burning among O on Rh (with 0.44 of a layer, against the measured 0.5), and the mean absolute error was 0.18 eV (20% of the mean size) in rev-vdW-DF2, 0.33 (37%) in r²SCAN+rVV10, 0.18 (21%) in optB88-vdW and 0.27 (30%) in RPBE. These are too few for a pass.", "A lower arrangement may exist. A fragment that is no step's reactant has seldom had such a start.", "Of 161 random states and tops on covered faces, a search twice as long from another seed found one lower by over 0.1 eV for 29 (18%), by 1.12 eV at most, and only a higher one for 25. It found one for 1 of the 2 that had none.", "In 14 random cases with no spin in the narrower cells, VASP's r²SCAN+rVV10 gave the saddles' heights over their two ends within 0.008 eV of this program's on average (1.0% of their mean size), and 0.04 eV at worst."], "outcome": "The top is a saddle that was converged on DFT's forces, with a negative curvature along its mode. DFT relaxations from its two sides gave the structures before and after it. Those could stop at 0.05 eV/Å, so either may be a shelf and no true minimum.", "top_above_the_reactants_eV": {"covered": {"rev-vdW-DF2": 1.23, "r²SCAN+rVV10": 1.38, "optB88-vdW": 1.18, "RPBE": 1.27, "range": "0.20 eV, 16% of their mean size (0.20 eV without RPBE)"}, "clean": {"rev-vdW-DF2": 1.24, "r²SCAN+rVV10": 1.33, "optB88-vdW": 1.23, "RPBE": 1.32}}, "top_above_the_products_eV": {"covered": {"rev-vdW-DF2": 0.71, "r²SCAN+rVV10": 0.8, "optB88-vdW": 0.73, "RPBE": 0.65, "range": "0.15 eV, 21% of their mean size (0.09 eV without RPBE)"}, "clean": {"rev-vdW-DF2": -0.09, "r²SCAN+rVV10": -0.11, "optB88-vdW": -0.09, "RPBE": -0.05}}, "reaction_energy_eV": {"covered": {"rev-vdW-DF2": 0.52, "r²SCAN+rVV10": 0.58, "optB88-vdW": 0.44, "RPBE": 0.62, "range": "0.18 eV, 33% of their mean size (0.14 eV without RPBE)", "signs": "agree"}, "clean": {"rev-vdW-DF2": 1.33, "r²SCAN+rVV10": 1.44, "optB88-vdW": 1.31, "RPBE": 1.37}}, "rise_of_the_top_from_the_clean_face_eV": {"rev-vdW-DF2": -0.57, "r²SCAN+rVV10": -0.57, "optB88-vdW": -0.62, "RPBE": -0.4, "range": "0.22 eV, 41% of their mean size (0.05 eV without RPBE)", "signs": "agree"}, "rates": {"about": "By transition-state theory, at kT/h over the highest in free energy of the top and the two sides, with no tunnelling, diffusion or count of equivalent paths. Where two fragments meet, a constant is per site, and is to be multiplied by both coverages. The adsorbate's atoms vibrate harmonically on a rigid slab, with imaginary modes and those under 50 cm⁻¹ raised to that, which understates the entropy of what is loosely bound. They leave out the layer's own vibrations and the entropy of its arrangements.", "°C": [200, 300, 400], "forward": {"rev-vdW-DF2_zero_point_change_to_the_top_eV": -0.02, "rev-vdW-DF2_prefactor_over_the_top_at_300_°C_per_s": "2.6e+12", "log10_rate_constant_per_s": {"rev-vdW-DF2": [-0.5, 1.8, 3.4], "r²SCAN+rVV10": [-2.2, 0.4, 2.2], "optB88-vdW": [0.0, 2.2, 3.7], "RPBE": [-0.9, 1.4, 3.1], "range": [2.2, 1.8, 1.5], "range_without_RPBE": [2.2, 1.8, 1.5]}}, "backward": {"rev-vdW-DF2_zero_point_change_to_the_top_eV": -0.02, "rev-vdW-DF2_prefactor_over_the_top_at_300_°C_per_s": "5.5e+12", "log10_rate_constant_per_s": {"rev-vdW-DF2": [5.4, 6.7, 7.6], "r²SCAN+rVV10": [4.4, 5.9, 6.9], "optB88-vdW": [5.1, 6.5, 7.4], "RPBE": [6.1, 7.3, 8.1], "range": [1.7, 1.4, 1.2], "range_without_RPBE": [1.0, 0.8, 0.7]}}}, "in_rev-vdW-DF2": {"apart": {"TaF*": "Ta to 7 Si and 1 Ta", "Ta*": "Ta to 7 Si and 1 Ta", "F*": "F to 1 Si"}, "along_the_path": {"before": {"eV_against_the_top_on_the_structures_mesh": -1.34, "parting_Ta1–F2_Å": 1.91, "bonded": "Ta to 6 Si and 1 Ta"}, "top": {"eV_against_the_top_on_the_structures_mesh": 0.0, "parting_Ta1–F2_Å": 2.52, "bonded": "Ta to 6 Si and 1 Ta; F to 1 Si"}, "after": {"eV_against_the_top_on_the_structures_mesh": -0.59, "parting_Ta1–F2_Å": 3.83, "bonded": "Ta to 7 Si and 1 Ta; F to 1 Si"}}, "at_the_top": {"bonds_to_the_slab_Å": {"Ta1–Si(l)": [2.48, 2.49, 2.62, 2.65, 2.67], "Ta1–Si(s)": [2.59], "Ta1–Ta(s)": [3.13], "F2–Si(l)": [1.76]}, "own_bonds_Å": {"Ta1–F2": 2.52}, "bader_charge_e": -0.01, "bader_charges_e": {"Ta1": 0.85, "F2": -0.85}, "work_function_eV": {"the_layer_alone": 4.64, "with_it": 4.64}, "wavenumbers_cm-1": "103i 124 142 155 157 424", "structure_Å": "Ta1 0.00 0.00 1.62; F2 0.88 1.61 3.36; Ta(s) 1.02 0.57 -1.29; Si(s) -1.38 -0.57 -0.49; Si(l) -0.82 -2.50 1.17; Si(l) -2.42 0.45 1.99; Si(l) 1.59 -1.58 0.21; Si(l) -0.50 2.14 0.47; Si(l) 1.88 1.79 1.92"}}, "notes": ["Where a top lies below the reactants or the products, the barrier is only the rise to the higher of those."], "doubts": ["Some of these results are doubtful; see the notes after them."], "notes_on_the_results": {"doubts": ["Ta* moves an atom of the slab or the layer by 1.49 Å, so it doesn't simply lie on the face as that was cut.", "In rev-vdW-DF2 1 of 4 starts of Ta* didn't stay as they were. The lowest of those moved an atom of the surface by 1.8 Å, 0.09 eV above the given state.", "The top moves distant atoms of the slab or the layer by up to 0.61 Å, so its energy may include a change of the face itself.", "The layer itself may not last. In rev-vdW-DF2 a structure of it in which a copy rose out of contact with the slab lay 0.34 eV lower, and was set aside."]}, "run_times": ["a search for a fragment's layers with the learned potential PET-MAD (120 atoms): 3,167 s on 16 vCPUs (AMD EPYC).", "anneals by molecular dynamics, and relaxations with a learned potential, and not DFT (111 atoms): 125 s on one shared H100.", "relaxations with a learned potential, and not DFT (111 atoms): 2 s on one shared H100.", "rev-vdW-DF2 relaxation of a slab in our DFT code, 5 runs (111 atoms): 98 to 185 s each on 16 vCPUs (AMD EPYC, Intel Xeon).", "rev-vdW-DF2 single point on a slab in our DFT code, with a search for lower electronic states, 6 runs (111 to 113 atoms): 63 to 619 s each on 16 vCPUs (AMD EPYC, Intel Xeon).", "a search for a fragment's poses with the learned potential PET-MAD (113 atoms): 391 s on 16 vCPUs (Intel Xeon).", "a search for a step's saddles with the learned potential PET-MAD (113 atoms): 1,734 s on 16 vCPUs (Intel Xeon).", "rev-vdW-DF2 search for a saddle and its ends in our DFT code, with the learned potential PET-MAD choosing the steps (113 atoms): 982 s on 16 vCPUs (AMD EPYC).", "r²SCAN+rVV10 single point on a slab in our DFT code, with a search for lower electronic states, 3 runs (111 to 113 atoms): 198 to 240 s each on 16 vCPUs (AMD EPYC, Intel Xeon).", "optB88-vdW single point on a slab in our DFT code, with a search for lower electronic states, 3 runs (111 to 113 atoms): 47 to 103 s each on 16 vCPUs (AMD EPYC, Intel Xeon).", "RPBE single point on a slab in our DFT code, with a search for lower electronic states, 3 runs (111 to 113 atoms): 72 to 102 s each on 16 vCPUs (Intel Xeon).", "rev-vdW-DF2 force constants of an adsorbate by finite differences in our DFT code (113 atoms): 273 s on 16 vCPUs (AMD EPYC)."]}